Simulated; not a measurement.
{"step": "TiBr4* + AlI3* → AlBrI3* + TiBr3*", "face": "γ-TiAl(110)", "about": "Part of a network of reactions for the thermal atomic layer deposition of TiAl on itself. The slab was cut from the crystal at rev-vdW-DF2's lattice (a = 2.808, c = 4.064 Å), and is 8.4 Å thick, with its lowest 57% of atoms held and Al outermost. Its indices are those of the usual four-atom cell, whose a is √2 times that one. In rev-vdW-DF2 it had the lowest surface energy, by only 1 to 3%, of 8 endings of 5 low-index faces that aren't polar, each in its smallest cell, at chemical potentials midway between those of the film's equilibria with its two neighbouring solids. In rev-vdW-DF2's tests of this slab with Cl, CO and an adatom, a finer k-mesh than the energies' moved an energy of adsorption by up to 0.02 eV (1.3%), a wider cell (where the site was the same) by 0.02 eV (1.4%), and more held layers by 0.09 eV (6.0%), where the percentages are of those energies' mean size. The film is taken to be this form of the crystal, though it may grow in another, or be amorphous. The clean slab has no moment in rev-vdW-DF2, but r²SCAN+rVV10 has a magnetic state that is 5 meV an atom lower, which isn't used.", "method": "Plane-wave PAW DFT in our DFT code. rev-vdW-DF2 made the structures and vibrations, from starts that learned potentials proposed, and r²SCAN+rVV10, optB88-vdW and RPBE are single points on those structures. optB88-vdW is close kin to rev-vdW-DF2, so their agreement shows little, and RPBE has no dispersion, so it binds large fragments too weakly. A star marks what is adsorbed. Each fragment is alone in its cell on a clean face, where a film that grows is crowded and rough. Energies are electronic, with no zero-point energy unless they say so. The slab is Al48Ti36, with its lowest 48 atoms held, in a cell of 1.37 nm² by 27.5 Å, with a dipole correction. Its k-mesh is 2×2 shifted for structures and 3×3 for energies, which are extrapolated from a Gaussian smearing of 0.2 eV. Each energy had a search for lower electronic states. rev-vdW-DF2's also tested for a magnet, and the other methods have spin only where it found one. Wavenumbers are with the slab held still, so by the reduced mass the stretch of a bond to one of its atoms is too low, by up to about half where that atom is much the lighter. Reactants and products are each at their lowest found, and apart, from runs that aren't among those timed here. For a metal complex that any cycle doses, a whole silane, H2, O2, O3 and N2O, that is only among the forms in which it lands from the gas. Atoms count as bonded within 1.22 times the sum of their covalent radii plus 0.1 Å, and hollows of different stacking aren't told apart.", "search": "The learned potential PET-MAD began 36 scans and 80 guesses with the bonds half made, and refined the lowest. DFT tried 1 of the lowest paths, and a lower one may exist. Moves between sites and conformers are taken to be faster than the step. One calculator jumped between all these structures, which is the likely cause of any warning on its trajectory's energy.", "known_errors": ["Against 15 barriers of small molecules on Ru, Rh, Ir and NiAl, derived from measurements (three are those of functionals that match molecular beams, one of them RPBE), the mean absolute error was 0.41 eV (46% of the mean size) in rev-vdW-DF2, 0.50 (55%) in r²SCAN+rVV10, 0.35 (39%) in optB88-vdW and 0.16 (18%) in RPBE. On average rev-vdW-DF2 put the 7 from the gas 0.56 eV (77%) too low, the 5 splittings on the surface 0.29 eV (31%) too low and the 3 recombinations 0.28 eV (22%) too high. In rev-vdW-DF2, 29 differences between them of over 0.2 eV (0.87 on average) were 58% off, and 86% had the right sign. So rev-vdW-DF2 missed our pass mark (0.2 eV and 25%, with differences under 50% off and 85% right in sign). RPBE met it. Trends between faces are barely tested. No measured case had a halogen, a precursor or a large ligand, or was on Mo or a silicide.", "In all 26 whole reactions that were checked against tabulated enthalpies (of metal halides, carbonyls and RuO₄), all four methods put the way from the gaseous precursor to the film too far uphill, by a mean 1.6 to 1.9 eV a molecule (47% to 57% of the mean size). Their spread doesn't show this error, and how it's shared among the steps is unknown.", "A random 162 steps were searched again on PET-MAD alone, about three times as hard and from another seed. In rev-vdW-DF2 its top was over 0.1 eV lower (about 14% of a typical barrier) in 24, and that much higher in 11. Only 10 of the lower ones were converged saddles that lead to the products, and those were at most 0.5 eV lower.", "As a test of the program alone, VASP made r²SCAN+rVV10 single points on the same structures for 1099 steps of smaller fragments without spin. Its barriers differed from our DFT code's by a mean 0.004 eV (0.6% of their mean size), and by at most 0.03."], "outcome": "On the lowest proposed path DFT found no saddle, and its start relaxed straight to the products. The top is no stationary point: DFT relaxed it with its reacting coordinates held where PET-MAD's path was highest, and with springs on any other bond within the adsorbate that was about to part.", "rates": {"about": "By transition-state theory, at kT/h over the highest in free energy of the top and the two sides, with no tunnelling, diffusion or count of equivalent paths. Where two fragments meet, a constant is per site, and is to be multiplied by both coverages. The adsorbate's atoms vibrate harmonically on a rigid slab, with imaginary modes and those under 50 cm⁻¹ raised to that, which understates the entropy of what is loosely bound.", "°C": [200, 300, 400], "backward": {"rev-vdW-DF2_zero_point_change_to_the_top_eV": 0.02, "rev-vdW-DF2_prefactor_over_the_top_at_300_°C_per_s": "3.8e+11", "log10_rate_constant_per_s": {"rev-vdW-DF2": [1.8, 3.5, 4.7], "r²SCAN+rVV10": [2.1, 3.7, 4.9], "optB88-vdW": [4.5, 5.7, 6.5], "RPBE": [7.5, 8.2, 8.7], "range": [5.7, 4.7, 4.0], "range_without_RPBE": [2.7, 2.2, 1.8]}}}, "in_rev-vdW-DF2": {"apart": {"TiBr4*": "Ti to 4 Al and 1 Ti; Br to 1 Al (×4)", "AlBrI3*": "Al to 2 Al and 2 Ti; Br to 1 Al; I to 2 Al and 2 Ti (×2); I to 1 Al", "TiBr3*": "Ti to 4 Al and 1 Ti; Br to 1 Al (×3)"}, "along_the_path": {"top": {"eV_against_the_top_on_the_structures_mesh": 0.0, "parting_Ti1–Br2_Å": 2.49, "forming_Br2–Al6_Å": 4.4, "bonded": "Ti to 4 Al and 1 Ti; Br to 1 Al (×4)"}, "after": {"eV_against_the_top_on_the_structures_mesh": -0.71, "parting_Ti1–Br2_Å": 4.74, "forming_Br2–Al6_Å": 2.37, "bonded": "Ti to 4 Al and 1 Ti; Br to 1 Al (×4); I to 1 Al (×2)"}}, "at_the_top": {"bonds_to_the_slab_Å": {"Ti1–Ti(s)": [2.8], "Ti1–Al(s)": [2.98, 2.99, 2.99, 3.0], "Br2–Al(s)": [2.56], "Br3–Al(s)": [2.52], "Br4–Al(s)": [2.52], "Br5–Al(s)": [2.51]}, "own_bonds_Å": {"Ti1–Br2": 2.49, "Ti1–Br3": 2.63, "Ti1–Br4": 2.64, "Ti1–Br5": 2.64, "Al6–I7": 2.49, "Al6–I8": 2.46, "Al6–I9": 2.48}, "bader_charge_e": -1.64, "bader_charges_e": {"Ti1": 1.19, "Br2": -0.69, "Br3": -0.71, "Br4": -0.71, "Br5": -0.71, "Al6": 2.01, "I7": -0.67, "I8": -0.66, "I9": -0.68}, "work_function_eV": {"clean": 4.29, "with_it": 4.36}, "d_band_centre_of_the_bonded_atoms_when_clean_eV": 1.13, "largest_move_of_a_slab_atom_Å": 0.2, "wavenumbers_cm-1": "5i 4 11 16 18 25 27 40 48 60 62 76 99 101 106 111 118 118 121 132 140 148 217 223 273 389 417", "structure_Å": "Ti1 0.00 0.00 1.68; Br2 -1.61 1.66 2.60; Br3 1.74 -1.74 2.59; Br4 -1.74 -1.76 2.58; Br5 1.81 1.69 2.58; Al6 -5.41 2.78 4.50; I7 -6.40 0.84 3.30; I8 -4.33 2.49 6.70; I9 -5.48 5.00 3.40; Ti(s) 0.01 -0.01 -1.12; Al(s) 2.13 -1.43 0.12; Al(s) -2.11 -1.43 0.11; Al(s) 2.14 1.39 0.12; Al(s) -2.11 1.39 0.10"}}, "notes": ["AlI3* has no energy, as it relaxed to AlI2* + I*."], "doubts": ["Some of these results are doubtful; see the notes after them."], "notes_on_the_results": {"doubts": ["TiBr3* has a moment, but r²SCAN+rVV10 would make the whole slab a magnet. So that method ran without spin, and its energy includes rev-vdW-DF2's change with spin, of -0.00 eV.", "TiBr3* has a moment in RPBE that differs from rev-vdW-DF2's by over 2 μB, so that energy may include the slab's own magnetism."]}, "run_times": ["a search for a fragment's poses with the learned potential PET-MAD (89 atoms): 1,091 s on 16 vCPUs (AMD EPYC).", "a search for a step's saddles with the learned potential PET-MAD (93 atoms): 2,858 s on 16 vCPUs (Intel Xeon).", "rev-vdW-DF2 search for a saddle and its ends in our DFT code, with the learned potential PET-MAD choosing the steps (93 atoms): 305 s on 16 vCPUs (AMD EPYC).", "rev-vdW-DF2 relaxation of a slab in our DFT code (84 atoms): 24 s on 16 vCPUs (AMD EPYC).", "rev-vdW-DF2 single point on a slab in our DFT code, with a search for lower electronic states, 3 runs (84 to 93 atoms): 22 to 495 s each on 16 vCPUs (AMD EPYC, Intel Xeon).", "r²SCAN+rVV10 single point on a slab in our DFT code, with a search for lower electronic states, 2 runs (84 to 93 atoms): 122 to 553 s each on 16 vCPUs (AMD EPYC, Intel Xeon).", "optB88-vdW single point on a slab in our DFT code, with a search for lower electronic states, 2 runs (84 to 93 atoms): 37 to 55 s each on 16 vCPUs (AMD EPYC).", "RPBE single point on a slab in our DFT code, with a search for lower electronic states, 2 runs (84 to 93 atoms): 27 to 53 s each on 16 vCPUs (AMD EPYC).", "rev-vdW-DF2 force constants of an adsorbate by finite differences in our DFT code, 2 runs (93 atoms): 532 to 1,082 s each on 16 vCPUs (Intel Xeon)."]}